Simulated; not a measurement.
{"subject": "Diffusion of Zn along the coincidence interface of Cu(111) with Al-terminated α-Al2O3(0001)", "series": ["Solutes and the host's own atoms diffusing along the coincidence interface of Cu(111) with Al-terminated α-Al2O3(0001), in which the moving element changes", "Diffusion of Zn along interfaces of Cu (fcc), in which the liner or cap changes"], "method": "Plane-wave PAW r²SCAN, at a cutoff of 540 eV, with no spin–orbit coupling, zero-point energy, tunnelling or entropy. The periodic cell has 175 sites and one defect, 9.1 Å from its images. Its size is fixed, as are the atoms at its second interface, 15.0 Å away through the Cu and 10.1 Å on the other side. The perfect crystal's cell has 108 sites, and meshes that are about as dense. A learned potential proposed the defect's forms and the hops between them, some of several atoms at once, from 4.5 Å into the Cu, where heights are negative, to 1.0 Å beyond the interface. The guest wasn't tried on the sites of the Al2O3 or inside that, where it may lie lower. An optimiser of ours then relaxed on r²SCAN's forces the forms that might be lowest, and the forms and saddles of the lowest routes, aiming at 0.03 eV/Å, on 6 k-points and with a Gaussian smearing of 0.25 eV. Those runs had no spin. It passed by those of the host's hops that the potential, corrected by the case's DFT results, put about 0.3 eV or more under their route's top. Hops in which atoms pass from site to site in a ring round the cell were left out. Each relaxed hop was traced from end to end, in steps that move no atom by more than about 1 Å, so a short one may have no points but its ends and its top. No frequencies were calculated. Each energy is a single point on 33 k-points, with a search for lower electronic states, extrapolated from a smearing of 0.15 eV. There the program solves a few k-points and interpolates to the rest, and the search's trials take a coarser mesh. The other methods are such single points on r²SCAN's deciding structures, on 33 k-points, scaled to their own volume of Cu: PBEsol (510 eV, lengths × 0.9964) and RPBE (510 eV, lengths × 1.0269). Lengths, charges and moments are r²SCAN's. A route is a chain of hops that carries Zn on without end, at least partly along the named direction, and its migration barrier is its highest point over that defect's lowest form. A guest and its vacancy or extra atom travel together, within about half the cell's width, so routes on which they part are left out. Each activation energy counts from the lowest state in its own cell, so where the interface binds the mover it can have a higher one than the crystal and still carry more. An activation energy adds the cost of forming that defect from the lowest state of Zn in the same cell, with the host's atoms taken from or given to the perfect crystal.", "known_errors": "In random cases without a gap, a second search, twice as hard and on another potential, changed the easiest direction's value by 0.03 eV on average (2% of the mean value), and by over 0.1 eV in 4 of 32, and the other direction's by 0.02 eV on average (1% of the mean value), and by over 0.1 eV in 3 of 32. In tests, mostly of metals' grain boundaries, a new search in a cell of about twice the area changed the easiest direction's value by 0.15 eV on average (8% of the mean value), and by over 0.1 eV in 7 of 12, and the other direction's by 0.13 eV on average (6% of the mean value), and by over 0.1 eV in 3 of 11. One ordered boundary or interface at 0 K isn't a real one, which is more disordered and has many routes.", "lab_check": "This sort missed its lab check, of activation energies along wires' interfaces. Differences between liners or caps were off by 0.39 eV, or 128% of their measured size. Real liners and caps are often amorphous, and ours are crystals.", "clean_interface": {"method": "r²SCAN", "surface_cells_of_wire_and_partner": [13, 4], "angle_between_their_shortest_lattice_vectors_deg": 13.9, "wire_strain_percent": 0, "partner_principal_strains_percent": [-4.2, -4.2], "wire_thickness_A": 15.0, "partner_thickness_A": 10.1, "wire_atoms_in_a_full_layer": 13, "wire_atoms_added_at_the_interface": 4, "wires_outer_layers": [{"atoms": 4, "spacing_from_the_partners_first_layer_A": 0.79}, {"atoms": 13, "spacing_from_the_partners_first_layer_A": 2.64}], "pairs_across_the_interface": {"Cu-Al": {"shortest_A": 2.63, "within_3.04_A": {"pairs_per_nm2": 30.6, "mean_A": 2.77}}, "Cu-O": {"shortest_A": 2.0, "within_2.38_A": {"pairs_per_nm2": 16.7, "mean_A": 2.08}}}, "work_of_parting_one_layer_within_the_wire_J_m2": 2.94, "found_by": "learned potentials' searches over translations and the number of the wire's atoms, with the lowest forms relaxed in r²SCAN. The orientation and termination were chosen, and the interface was kept sharp."}, "doubts": ["Some of these results are doubtful; see the notes after them."], "in_the_perfect_crystal": [{"defect": "Zn on a site", "searched": {"PET-MAD": {"starts": 5, "forms": 1}, "r²SCAN": {"forms": 1}}, "forms": [{"form": "A", "Zn": {"neighbours_A": {"Cu": [2.54, 2.54, 2.54, 2.54, 2.54, 2.54, 2.54, 2.54, 2.54, 2.55, 2.55, 2.55]}, "next_atom_beyond_those_A": 3.58, "Voronoi_volume_A3": 11.6, "from_the_nearest_Cu_site_A": 0.0, "Bader_charge_e": 0.24}, "over_the_lowest_form_eV": {"r²SCAN": 0.0}}], "lowest_form_over_the_lowest_state_of_Zn_here_eV": {"r²SCAN": 0.0, "PBEsol": 0.0, "RPBE": 0.0}}, {"defect": "Zn in place of Cu, with one Cu vacancy", "searched": {"PET-MAD": {"starts": 20, "forms": 8, "paths": 21}, "r²SCAN": {"forms": 8, "paths": 2, "further_tops_looked_at": 9}}, "forms": [{"form": "A", "Zn": {"neighbours_A": {"Cu": [2.5, 2.51, 2.51, 2.51, 2.53, 2.53, 2.56, 2.56, 2.57, 2.57, 2.6]}, "next_atom_beyond_those_A": 3.5, "Voronoi_volume_A3": 12.6, "from_the_nearest_Cu_site_A": 0.07, "Bader_charge_e": 0.24}, "emptiest_Cu_site_before_it_was_emptied": {"neighbours_A": {"Cu": [2.53, 2.53, 2.53, 2.53, 2.53, 2.53, 2.53, 2.53, 2.53, 2.53, 2.53, 2.53]}, "next_atom_beyond_those_A": 3.58, "Voronoi_volume_A3": 11.4}, "nearest_atom_to_that_site_now_A": 2.46, "Zn_to_that_A": 2.46, "over_the_lowest_form_eV": {"r²SCAN": 0.0}}, {"form": "B", "Zn": {"neighbours_A": {"Cu": [2.54, 2.54, 2.54, 2.54, 2.54, 2.54, 2.55, 2.55, 2.55, 2.55, 2.55, 2.55]}, "next_atom_beyond_those_A": 3.58, "Voronoi_volume_A3": 11.7, "from_the_nearest_Cu_site_A": 0.0, "Bader_charge_e": 0.24}, "emptiest_Cu_site_before_it_was_emptied": {"neighbours_A": {"Cu": [2.53, 2.53, 2.53, 2.53, 2.53, 2.53, 2.53, 2.53, 2.53, 2.53, 2.53, 2.53]}, "next_atom_beyond_those_A": 3.58, "Voronoi_volume_A3": 11.4}, "nearest_atom_to_that_site_now_A": 2.49, "Zn_to_that_A": 7.58, "over_the_lowest_form_eV": {"r²SCAN": 0.06}}, {"form": "C", "Zn": {"neighbours_A": {"Cu": [2.53, 2.54, 2.54, 2.54, 2.54, 2.54, 2.55, 2.55, 2.55, 2.55, 2.55, 2.55]}, "next_atom_beyond_those_A": 3.57, "Voronoi_volume_A3": 11.7, "from_the_nearest_Cu_site_A": 0.01, "Bader_charge_e": 0.24}, "emptiest_Cu_site_before_it_was_emptied": {"neighbours_A": {"Cu": [2.53, 2.53, 2.53, 2.53, 2.53, 2.53, 2.53, 2.53, 2.53, 2.53, 2.53, 2.53]}, "next_atom_beyond_those_A": 3.58, "Voronoi_volume_A3": 11.4}, "nearest_atom_to_that_site_now_A": 2.49, "Zn_to_that_A": 4.37, "over_the_lowest_form_eV": {"r²SCAN": 0.07}}], "lowest_form_over_the_lowest_state_of_Zn_here_eV": {"r²SCAN": 1.09, "PBEsol": 1.19, "RPBE": 0.95}, "main_hops": [{"hop": 1, "between_forms": ["A", "A"], "atoms_that_move_A": [["Zn", 2.39]], "Zn_at_the_top": {"neighbours_A": {"Cu": [2.34, 2.35, 2.35, 2.35, 2.73, 2.73, 2.74, 2.74]}, "next_atom_beyond_those_A": 3.32, "Voronoi_volume_A3": 14.5, "Bader_charge_e": 0.32}, "top_over_its_two_ends_eV": {"r²SCAN": [0.59, 0.59]}, "top_over_the_lowest_form_eV": {"r²SCAN": 0.59}}, {"hop": 2, "between_forms": ["A", "C"], "atoms_that_move_A": [["Cu", 2.46]], "Cu_at_the_top": {"neighbours_A": {"Cu": [2.33, 2.34, 2.34, 2.34, 2.72, 2.72, 2.72, 2.72]}, "next_atom_beyond_those_A": 3.27, "Voronoi_volume_A3": 14.4, "Bader_charge_e": 0.08}, "top_over_its_two_ends_eV": {"r²SCAN": [0.81, 0.74]}, "top_over_the_lowest_form_eV": {"r²SCAN": 0.81}}], "lowest_route_in_any_direction": {"hops_in_a_repeat": 7, "repeat_A": 2.53, "highest_hop": 2, "migration_barrier_eV": {"r²SCAN": 0.81, "PBEsol": 0.83, "RPBE": 0.7}}}, {"defect": "Zn as an interstitial, or on a site beside an interstitial Cu atom", "not_calculated": "The learned potential put this defect's forms, and any routes that it found, over 1 eV above another's."}], "at_the_interface": [{"defect": "Zn on a site", "searched": {"PET-MAD": {"starts": 28, "forms": 12}, "r²SCAN": {"forms": 3}}, "forms": [{"form": "A", "Zn": {"height_A": 0.35, "neighbours_A": {"O": [2.0, 2.03, 2.09], "Cu": [2.28]}, "next_atom_beyond_those_A": 2.56, "Voronoi_volume_A3": 11.9, "from_the_nearest_Cu_site_A": 0.1, "Bader_charge_e": 0.76}, "over_the_lowest_form_eV": {"r²SCAN": 0.0}}, {"form": "B", "Zn": {"height_A": 0.36, "neighbours_A": {"O": [2.03, 2.03, 2.03]}, "next_atom_beyond_those_A": 2.43, "Voronoi_volume_A3": 11.5, "from_the_nearest_Cu_site_A": 0.03, "Bader_charge_e": 0.73}, "over_the_lowest_form_eV": {"r²SCAN": 0.02}}]}, {"defect": "Zn in place of Cu, with one Cu vacancy", "searched": {"PET-MAD": {"starts": 292, "forms": 249, "paths": 291}, "r²SCAN": {"forms": 12, "paths": 11, "further_tops_looked_at": 6}}, "forms": [{"form": "A", "Zn": {"height_A": 0.37, "neighbours_A": {"O": [1.97, 2.02, 2.07]}, "next_atom_beyond_those_A": 2.3, "Voronoi_volume_A3": 11.7, "from_the_nearest_Cu_site_A": 0.11, "Bader_charge_e": 0.79}, "emptiest_Cu_site_before_it_was_emptied": {"height_A": 0.31, "neighbours_A": {"O": [2.0, 2.07, 2.19], "Cu": [2.27, 2.49, 2.49]}, "next_atom_beyond_those_A": 2.63, "Voronoi_volume_A3": 11.8}, "nearest_atom_to_that_site_now_A": 1.88, "Zn_to_that_A": 4.41, "over_the_lowest_form_eV": {"r²SCAN": 0.0}}, {"form": "B", "Zn": {"height_A": 0.38, "neighbours_A": {"O": [1.99, 2.02, 2.04]}, "next_atom_beyond_those_A": 2.3, "Voronoi_volume_A3": 11.7, "from_the_nearest_Cu_site_A": 0.16, "Bader_charge_e": 0.79}, "emptiest_Cu_site_before_it_was_emptied": {"height_A": 0.31, "neighbours_A": {"O": [2.0, 2.07, 2.19], "Cu": [2.27, 2.49, 2.49]}, "next_atom_beyond_those_A": 2.63, "Voronoi_volume_A3": 11.8}, "nearest_atom_to_that_site_now_A": 1.9, "Zn_to_that_A": 4.56, "over_the_lowest_form_eV": {"r²SCAN": 0.0}}, {"form": "C", "Zn": {"height_A": 0.38, "neighbours_A": {"O": [2.0, 2.02, 2.03]}, "next_atom_beyond_those_A": 2.39, "Voronoi_volume_A3": 11.5, "from_the_nearest_Cu_site_A": 0.06, "Bader_charge_e": 0.77}, "emptiest_Cu_site_before_it_was_emptied": {"height_A": 0.31, "neighbours_A": {"O": [2.0, 2.07, 2.19], "Cu": [2.27, 2.49, 2.49]}, "next_atom_beyond_those_A": 2.63, "Voronoi_volume_A3": 11.8}, "nearest_atom_to_that_site_now_A": 1.87, "Zn_to_that_A": 4.34, "over_the_lowest_form_eV": {"r²SCAN": 0.02}}, {"form": "D", "Zn": {"height_A": 0.31, "neighbours_A": {"O": [2.05, 2.05, 2.12], "Cu": [2.32, 2.39, 2.54]}, "next_atom_beyond_those_A": 2.56, "Voronoi_volume_A3": 11.3, "from_the_nearest_Cu_site_A": 2.2, "Bader_charge_e": 0.74}, "emptiest_Cu_site_before_it_was_emptied": {"height_A": 0.33, "neighbours_A": {"O": [2.07, 2.07, 2.07]}, "next_atom_beyond_those_A": 2.39, "Voronoi_volume_A3": 11.4}, "nearest_atom_to_that_site_now_A": 2.04, "Zn_to_that_A": 2.58, "over_the_lowest_form_eV": {"r²SCAN": 0.86}}, {"form": "E", "Zn": {"height_A": 0.31, "neighbours_A": {"O": [1.98, 2.06, 2.13], "Cu": [2.26]}, "next_atom_beyond_those_A": 2.58, "Voronoi_volume_A3": 13.6, "from_the_nearest_Cu_site_A": 0.09, "Bader_charge_e": 0.75}, "emptiest_Cu_site_before_it_was_emptied": {"height_A": -1.44, "neighbours_A": {"Cu": [2.48, 2.48, 2.49, 2.53, 2.57, 2.58, 2.59, 2.6, 2.6, 2.63]}, "next_atom_beyond_those_A": 2.92, "Voronoi_volume_A3": 13.3}, "nearest_atom_to_that_site_now_A": 2.32, "Zn_to_that_A": 2.53, "over_the_lowest_form_eV": {"r²SCAN": 0.94}}], "main_hops": [{"hop": 1, "between_forms": ["E", "one that isn't listed"], "atoms_that_move_A": [["Cu", 2.2]], "Cu_at_the_top": {"height_A": -1.47, "neighbours_A": {"Cu": [2.33, 2.37, 2.38, 2.39, 2.66], "Zn": [2.59], "Al": [2.82]}, "next_atom_beyond_those_A": 2.95, "Voronoi_volume_A3": 14.6, "Bader_charge_e": -0.14}, "top_over_the_lowest_form_eV": {"r²SCAN": 1.37}}, {"hop": 2, "between_forms": ["D", "C"], "atoms_that_move_A": [["Zn", 2.6]], "Zn_at_the_top": {"height_A": 0.19, "neighbours_A": {"O": [1.88, 2.36], "Cu": [2.19]}, "next_atom_beyond_those_A": 2.55, "Voronoi_volume_A3": 12.6, "Bader_charge_e": 0.61}, "top_over_its_two_ends_eV": {"r²SCAN": [0.52, 1.36]}, "top_over_the_lowest_form_eV": {"r²SCAN": 1.38}}, {"hop": 3, "between_forms": ["one that isn't listed", "one that isn't listed"], "atoms_that_move_A": [["Cu", 2.48]], "Cu_at_the_top": {"height_A": -2.65, "neighbours_A": {"Cu": [2.37, 2.37, 2.37, 2.39]}, "next_atom_beyond_those_A": 2.64, "Voronoi_volume_A3": 14.1, "Bader_charge_e": 0.08}, "top_over_the_lowest_form_eV": {"r²SCAN": 1.42}}, {"hop": 4, "between_forms": ["B", "E"], "atoms_that_move_A": [["Cu", 2.62], ["Cu", 1.9]], "Cu_at_the_top": {"height_A": -1.54, "neighbours_A": {"Cu": [2.31, 2.32, 2.35, 2.37, 2.64, 2.75]}, "next_atom_beyond_those_A": 3.2, "Voronoi_volume_A3": 15.6, "Bader_charge_e": 0.03}, "top_over_its_two_ends_eV": {"r²SCAN": [1.45, 0.51]}, "top_over_the_lowest_form_eV": {"r²SCAN": 1.45}}], "lowest_route_along_[-101]": {"hops_in_a_repeat": 25, "repeat_A": {"[-101]": 6.32, "[1-21]": 6.57}, "highest_hop": 4, "migration_barrier_eV": {"r²SCAN": 1.45, "PBEsol": 1.51, "RPBE": 1.39}}, "lowest_route_along_[1-21]": {"hops_in_a_repeat": 25, "repeat_A": {"[-101]": 6.32, "[1-21]": 6.57}, "highest_hop": 4, "migration_barrier_eV": {"r²SCAN": 1.45, "PBEsol": 1.51, "RPBE": 1.39}}}, {"defect": "Zn as an interstitial, or on a site beside an interstitial Cu atom", "searched": {"PET-MAD": {"starts": 174, "forms": 38, "paths": 267}, "r²SCAN": {"forms": 7, "paths": 6, "further_tops_looked_at": 6}}, "forms": [{"form": "A", "Zn": {"height_A": 0.33, "neighbours_A": {"O": [2.04, 2.05, 2.09], "Cu": [2.29]}, "next_atom_beyond_those_A": 2.53, "Voronoi_volume_A3": 11.8, "from_the_nearest_Cu_site_A": 0.12, "Bader_charge_e": 0.74}, "Cu_atom_farthest_off_a_site": {"height_A": 0.1, "neighbours_A": {"O": [2.07, 2.4, 2.46], "Cu": [2.31, 2.32, 2.52, 2.58, 2.66], "Al": [2.6]}, "next_atom_beyond_those_A": 2.76, "Voronoi_volume_A3": 11.4, "from_the_nearest_Cu_site_A": 2.08}, "Zn_to_that_A": 2.84, "host_atoms_well_off_their_sites": 1, "over_the_lowest_form_eV": {"r²SCAN": 0.0}}, {"form": "B", "Zn": {"height_A": 0.32, "neighbours_A": {"O": [2.05, 2.06, 2.08]}, "next_atom_beyond_those_A": 2.43, "Voronoi_volume_A3": 11.6, "from_the_nearest_Cu_site_A": 0.02, "Bader_charge_e": 0.72}, "Cu_atom_farthest_off_a_site": {"height_A": 0.1, "neighbours_A": {"O": [2.06, 2.41, 2.5], "Cu": [2.3, 2.33, 2.5, 2.55, 2.69], "Al": [2.64]}, "next_atom_beyond_those_A": 2.75, "Voronoi_volume_A3": 11.4, "from_the_nearest_Cu_site_A": 2.04}, "Zn_to_that_A": 2.78, "host_atoms_well_off_their_sites": 1, "over_the_lowest_form_eV": {"r²SCAN": 0.01}}, {"form": "C", "Zn": {"height_A": 0.32, "neighbours_A": {"O": [2.01, 2.02, 2.22], "Cu": [2.3, 2.46]}, "next_atom_beyond_those_A": 2.56, "Voronoi_volume_A3": 11.6, "from_the_nearest_Cu_site_A": 0.06, "Bader_charge_e": 0.69}, "Cu_atom_farthest_off_a_site": {"height_A": 0.1, "neighbours_A": {"O": [2.17, 2.3, 2.4], "Cu": [2.31, 2.32, 2.59, 2.6, 2.64, 2.77], "Al": [2.7, 2.74], "Zn": [2.73]}, "next_atom_beyond_those_A": 2.92, "Voronoi_volume_A3": 11.3, "from_the_nearest_Cu_site_A": 2.04}, "Zn_to_that_A": 2.73, "host_atoms_well_off_their_sites": 1, "over_the_lowest_form_eV": {"r²SCAN": 0.03}}, {"form": "D", "Zn": {"height_A": 0.19, "neighbours_A": {"O": [2.1, 2.19, 2.26], "Cu": [2.33, 2.33]}, "next_atom_beyond_those_A": 2.61, "Voronoi_volume_A3": 11.1, "from_the_nearest_Cu_site_A": 2.13, "Bader_charge_e": 0.64}, "over_the_lowest_form_eV": {"r²SCAN": 0.29}}, {"form": "E", "Zn": {"height_A": 0.33, "neighbours_A": {"O": [2.02, 2.05, 2.12], "Cu": [2.28]}, "next_atom_beyond_those_A": 2.57, "Voronoi_volume_A3": 12.1, "from_the_nearest_Cu_site_A": 0.11, "Bader_charge_e": 0.74}, "Cu_atom_farthest_off_a_site": {"height_A": 0.09, "neighbours_A": {"O": [2.06, 2.35], "Cu": [2.22, 2.43, 2.52, 2.64], "Al": [2.57]}, "next_atom_beyond_those_A": 2.7, "Voronoi_volume_A3": 11.9, "from_the_nearest_Cu_site_A": 1.66}, "Zn_to_that_A": 3.09, "host_atoms_well_off_their_sites": 1, "over_the_lowest_form_eV": {"r²SCAN": 0.29}}], "main_hops": [{"hop": 1, "between_forms": ["C", "one that isn't listed"], "atoms_that_move_A": [["Zn", 2.31]], "Zn_at_the_top": {"height_A": 0.14, "neighbours_A": {"O": [1.92, 2.36], "Cu": [2.26, 2.31], "Al": [2.49]}, "next_atom_beyond_those_A": 2.69, "Voronoi_volume_A3": 12.5, "Bader_charge_e": 0.52}, "top_over_the_lowest_form_eV": {"r²SCAN": 0.8}}, {"hop": 2, "between_forms": ["one that isn't listed", "C"], "atoms_that_move_A": [["Zn", 2.76], ["Cu", 2.62]], "Zn_at_the_top": {"height_A": 0.09, "neighbours_A": {"O": [1.96, 2.39], "Cu": [2.25, 2.45, 2.55, 2.6], "Al": [2.63]}, "next_atom_beyond_those_A": 2.66, "Voronoi_volume_A3": 12.0, "Bader_charge_e": 0.52}, "top_over_the_lowest_form_eV": {"r²SCAN": 0.82}}, {"hop": 3, "between_forms": ["one that isn't listed", "C"], "atoms_that_move_A": [["Cu", 2.55], ["Zn", 2.44]], "Zn_at_the_top": {"height_A": 0.09, "neighbours_A": {"O": [1.96, 2.39], "Cu": [2.25, 2.45, 2.55]}, "next_atom_beyond_those_A": 2.64, "Voronoi_volume_A3": 12.0, "Bader_charge_e": 0.52}, "top_over_the_lowest_form_eV": {"r²SCAN": 0.83}}, {"hop": 4, "between_forms": ["D", "E"], "atoms_that_move_A": [["Cu", 3.08], ["Zn", 2.61]], "Zn_at_the_top": {"height_A": 0.06, "neighbours_A": {"O": [1.91], "Cu": [2.24, 2.33, 2.51, 2.59], "Al": [2.58]}, "next_atom_beyond_those_A": 2.6, "Voronoi_volume_A3": 12.4, "Bader_charge_e": 0.45}, "top_over_its_two_ends_eV": {"r²SCAN": [0.57, 0.57]}, "top_over_the_lowest_form_eV": {"r²SCAN": 0.86}}], "lowest_route_along_[-101]": {"hops_in_a_repeat": 8, "repeat_A": {"[-101]": 2.53, "[1-21]": 8.76}, "highest_hop": 4, "migration_barrier_eV": {"r²SCAN": 0.86, "PBEsol": 0.94, "RPBE": 0.65}}, "lowest_route_along_[1-21]": {"hops_in_a_repeat": 8, "repeat_A": {"[-101]": 2.53, "[1-21]": 8.76}, "highest_hop": 4, "migration_barrier_eV": {"r²SCAN": 0.86, "PBEsol": 0.94, "RPBE": 0.65}}}], "result": {"in the perfect crystal": {"carried_in_r²SCAN_by": "Zn in place of Cu, with one Cu vacancy", "activation_energy_eV": {"r²SCAN": 1.91, "PBEsol": 2.01, "RPBE": 1.64}}, "along [-101]": {"carried_in_r²SCAN_by": "Zn as an interstitial, or on a site beside an interstitial Cu atom", "activation_energy_eV": {"r²SCAN": 1.57, "PBEsol": 1.61, "RPBE": 1.32}}, "along [1-21]": {"carried_in_r²SCAN_by": "Zn as an interstitial, or on a site beside an interstitial Cu atom", "activation_energy_eV": {"r²SCAN": 1.57, "PBEsol": 1.61, "RPBE": 1.32}}, "easiest_direction_less_the_perfect_crystal_eV": {"r²SCAN": -0.33, "PBEsol": -0.4, "RPBE": -0.32}, "with_the_segregation_energy_counted": {"about": "That difference plus the segregation energy is the change in the activation energy of the flux of Zn, while it's dilute and in equilibrium with the perfect crystal. A strongly bound one soon fills its sites, and then gains less."}, "log10_rates": {"about": "The common logarithm of (kT/h) exp(−E/kT), per second, with that activation energy as E. The prefactor is assumed, and entropies and correlation are left out, so it may be off by a few powers of ten.", "at_100_C": {"easiest direction": {"r²SCAN": -8.3, "PBEsol": -8.9, "RPBE": -4.9, "spread": 4.0}, "perfect crystal": {"r²SCAN": -12.9, "PBEsol": -14.3, "RPBE": -9.3, "spread": 5.0}}, "at_400_C": {"easiest direction": {"r²SCAN": 1.4, "PBEsol": 1.1, "RPBE": 3.3, "spread": 2.2}, "perfect crystal": {"r²SCAN": -1.2, "PBEsol": -1.9, "RPBE": 0.9, "spread": 2.8}}}}, "structures": {"of": "Zn as an interstitial, or on a site beside an interstitial Cu atom, at the interface, relaxed in r²SCAN", "cell_A": [[8.8491, 2.1896, 0.0], [-6.3208, 6.5688, 0.0], [0.0, 0.0, 25.072]], "interface_at_z_A": 12.54, "symbols": "O O O O O O O O O O O O Al Al Al Al Cu Cu Cu Cu Cu Cu Cu Cu Cu Cu Cu Cu Cu Al Al Al Al O O O O O O O O O O O O Al Al Al Al Al Al Al Al O O O O O O O O O O O O Al Al Al Al Al Al Al Al O O O O O O O O O O O O Al Al Al Al Al Al Al Al Cu Cu Cu Cu Cu Cu Cu Cu Cu Cu Cu Cu Cu Cu Cu Cu Cu Cu Cu Cu Cu Cu Cu Cu Cu Cu Cu Cu Cu Cu Cu Cu Cu Cu Cu Cu Cu Cu Cu Cu Cu Cu Cu Cu Cu Cu Cu Cu Cu Cu Cu Cu Cu Cu Cu Cu Cu Cu Cu Cu Cu Cu Cu Cu Cu Cu Cu Cu Cu Cu Cu Cu Cu Cu Cu Cu Cu Cu Cu Cu Cu Cu Zn", "lowest_form_A": [[1.09, 8.31, 20.95], [-5.21, 5.55, 20.95], [0.33, 1.47, 20.95], [4.24, 5.03, 20.96], [-2.05, 2.28, 20.99], [-2.84, 4.76, 20.97], [-3.32, 7.21, 20.99], [-0.78, 6.64, 20.97], [4.77, 2.58, 20.96], [-0.18, 3.92, 20.97], [2.38, 3.34, 20.96], [1.58, 5.84, 20.99], [3.16, 6.22, 21.51], [6.34, 2.92, 21.51], [-1.26, 5.11, 21.52], [1.89, 1.81, 21.51], [3.82, 5.11, 23.73], [2.57, 7.31, 23.79], [7.57, 2.88, 23.79], [-2.49, 2.88, 23.58], [-3.76, 5.08, 23.58], [1.24, 0.76, 23.79], [0.01, 2.96, 23.58], [-1.26, 5.11, 23.91], [-2.58, 7.28, 23.58], [2.52, 2.94, 23.73], [1.28, 5.16, 23.58], [-0.04, 7.29, 23.58], [5.05, 2.9, 23.73], [4.39, 1.06, 13.66], [1.3, 4.38, 13.63], [-6.29, 6.5, 13.62], [5.63, 5.51, 13.63], [0.2, 5.54, 14.35], [-2.39, 6.14, 14.37], [-1.64, 3.59, 14.35], [3.36, 2.27, 14.36], [0.75, 2.86, 14.29], [-4.78, 6.91, 14.38], [-4.25, 4.49, 14.33], [2.03, 7.23, 14.4], [2.84, 4.7, 14.35], [-1.06, 1.12, 14.33], [5.23, 3.97, 14.36], [-0.37, 8.01, 14.36], [-1.26, 5.1, 15.3], [1.89, 1.83, 15.3], [3.17, 6.19, 15.32], [6.32, 2.92, 15.37], [-0.64, 2.56, 15.65], [-3.8, 5.83, 15.64], [3.79, 3.64, 15.63], [0.64, 6.91, 15.64], [6.72, 4.28, 16.56], [0.51, 1.48, 16.54], [-0.28, 4.08, 16.54], [3.56, 7.56, 16.56], [-2.64, 4.76, 16.55], [2.87, 0.8, 16.55], [2.28, 3.18, 16.54], [4.94, 2.58, 16.57], [4.15, 5.17, 16.55], [-0.87, 6.47, 16.54], [1.79, 5.85, 16.56], [7.3, 1.88, 16.56], [-6.32, 6.56, 17.46], [-3.16, 3.28, 17.48], [-1.9, 7.66, 17.47], [1.26, 4.37, 17.47], [-1.27, 5.11, 17.91], [1.9, 1.82, 17.91], [3.16, 6.2, 17.92], [6.32, 2.91, 17.94], [0.85, 3.01, 18.76], [-1.78, 3.61, 18.77], [-0.97, 1.04, 18.76], [-2.31, 6.3, 18.77], [-4.93, 6.89, 18.76], [-4.13, 4.32, 18.76], [5.28, 4.11, 18.77], [2.65, 4.7, 18.77], [3.45, 2.13, 18.77], [2.12, 7.39, 18.76], [-0.51, 7.98, 18.77], [0.29, 5.41, 18.77], [-0.63, 2.55, 19.81], [-3.79, 5.84, 19.81], [3.79, 3.65, 19.82], [0.64, 6.93, 19.81], [-6.32, 6.57, 20.03], [5.68, 5.48, 20.05], [4.43, 1.1, 20.05], [1.27, 4.37, 20.05], [5.08, 4.38, 0.65], [3.82, 6.58, 0.68], [-6.32, 6.58, 0.72], [-1.24, 2.22, 0.63], [-2.55, 4.35, 0.68], [-3.77, 6.55, 0.64], [1.25, 2.21, 0.68], [0.05, 4.38, 0.67], [-1.28, 6.62, 0.67], [3.78, 2.19, 0.65], [2.54, 4.4, 0.65], [1.24, 6.58, 0.64], [6.32, 2.17, 0.68], [6.34, 3.66, 2.69], [5.06, 5.84, 2.72], [-5.04, 5.85, 2.73], [0.01, 1.48, 2.72], [-1.25, 3.67, 2.7], [-2.52, 5.85, 2.71], [2.53, 1.47, 2.7], [1.29, 3.66, 2.72], [-0.0, 5.85, 2.7], [5.06, 1.48, 2.72], [3.8, 3.66, 2.7], [2.53, 5.86, 2.7], [1.27, 8.04, 2.72], [-2.51, 2.94, 4.76], [-3.78, 5.13, 4.77], [1.28, 0.75, 4.77], [0.01, 2.94, 4.76], [-1.26, 5.12, 4.77], [-2.52, 7.31, 4.76], [2.55, 2.94, 4.75], [1.27, 5.14, 4.76], [0.01, 7.31, 4.76], [5.07, 2.94, 4.75], [3.8, 5.13, 4.76], [2.54, 7.32, 4.78], [7.6, 2.94, 4.76], [-1.24, 2.22, 6.82], [-2.52, 4.41, 6.82], [-3.78, 6.6, 6.85], [1.29, 2.22, 6.8], [0.0, 4.4, 6.82], [-1.25, 6.59, 6.81], [3.8, 2.22, 6.8], [2.54, 4.43, 6.8], [1.27, 6.59, 6.84], [6.34, 2.21, 6.8], [5.08, 4.4, 6.8], [3.8, 6.6, 6.83], [-6.3, 6.59, 6.82], [0.06, 1.49, 8.84], [-1.29, 3.69, 8.88], [-2.49, 5.88, 8.89], [2.55, 1.49, 8.92], [1.29, 3.71, 8.82], [0.01, 5.85, 8.9], [5.05, 1.49, 8.81], [3.78, 3.7, 8.81], [2.54, 5.9, 8.93], [1.29, 8.07, 8.86], [6.36, 3.67, 8.86], [5.07, 5.82, 8.86], [-5.05, 5.87, 8.9], [1.31, 0.73, 11.04], [0.07, 3.01, 10.78], [-1.24, 5.15, 11.03], [-2.52, 7.33, 11.07], [2.5, 2.98, 10.92], [1.29, 5.14, 11.03], [-0.05, 7.39, 10.8], [4.97, 2.96, 10.76], [3.81, 5.16, 10.96], [2.56, 7.37, 11.07], [7.73, 3.0, 10.89], [-2.52, 2.89, 11.11], [-3.73, 5.03, 10.81], [0.91, 6.74, 12.79], [-3.81, 6.08, 12.82], [3.83, 3.6, 12.81], [6.27, 2.56, 12.63], [-0.73, 2.51, 12.86]], "top_of_the_easiest_route_A": [[1.09, 8.31, 20.95], [-5.21, 5.55, 20.95], [0.33, 1.47, 20.95], [4.24, 5.03, 20.96], [-2.05, 2.28, 20.99], [-2.84, 4.76, 20.97], [-3.32, 7.21, 20.99], [-0.78, 6.64, 20.97], [4.77, 2.58, 20.96], [-0.18, 3.92, 20.97], [2.38, 3.34, 20.96], [1.58, 5.84, 20.99], [3.16, 6.22, 21.51], [6.34, 2.92, 21.51], [-1.26, 5.11, 21.52], [1.89, 1.81, 21.51], [3.82, 5.11, 23.73], [2.57, 7.31, 23.79], [7.57, 2.88, 23.79], [-2.49, 2.88, 23.58], [-3.76, 5.08, 23.58], [1.24, 0.76, 23.79], [0.01, 2.96, 23.58], [-1.26, 5.11, 23.91], [-2.58, 7.28, 23.58], [2.52, 2.94, 23.73], [1.28, 5.16, 23.58], [-0.04, 7.29, 23.58], [5.05, 2.9, 23.73], [4.46, 1.11, 13.64], [1.31, 4.35, 13.7], [-6.22, 6.53, 13.66], [5.63, 5.54, 13.69], [0.23, 5.54, 14.4], [-2.35, 6.17, 14.36], [-1.63, 3.65, 14.39], [3.4, 2.28, 14.37], [0.79, 2.87, 14.39], [-4.73, 6.93, 14.4], [-4.24, 4.53, 14.34], [2.06, 7.24, 14.37], [2.87, 4.72, 14.36], [-1.03, 1.13, 14.34], [5.26, 3.97, 14.33], [-0.31, 8.0, 14.32], [-1.25, 5.14, 15.35], [1.92, 1.86, 15.32], [3.18, 6.21, 15.32], [6.34, 2.9, 15.33], [-0.59, 2.57, 15.61], [-3.78, 5.86, 15.65], [3.82, 3.65, 15.65], [0.65, 6.93, 15.64], [6.74, 4.29, 16.53], [0.53, 1.49, 16.55], [-0.28, 4.1, 16.57], [3.57, 7.57, 16.56], [-2.63, 4.79, 16.57], [2.9, 0.82, 16.57], [2.32, 3.2, 16.57], [4.97, 2.58, 16.56], [4.17, 5.19, 16.55], [-0.85, 6.49, 16.57], [1.8, 5.86, 16.56], [7.32, 1.9, 16.55], [-6.31, 6.58, 17.47], [-3.14, 3.29, 17.47], [-1.88, 7.67, 17.48], [1.28, 4.38, 17.48], [-1.25, 5.11, 17.93], [1.91, 1.83, 17.92], [3.17, 6.21, 17.92], [6.33, 2.92, 17.92], [0.86, 3.02, 18.77], [-1.77, 3.61, 18.77], [-0.97, 1.04, 18.76], [-2.3, 6.31, 18.78], [-4.92, 6.9, 18.76], [-4.12, 4.32, 18.76], [5.29, 4.12, 18.77], [2.66, 4.71, 18.77], [3.46, 2.13, 18.78], [2.12, 7.4, 18.76], [-0.5, 7.99, 18.77], [0.3, 5.42, 18.78], [-0.63, 2.56, 19.81], [-3.79, 5.84, 19.81], [3.8, 3.65, 19.82], [0.64, 6.93, 19.81], [-6.32, 6.57, 20.03], [5.68, 5.48, 20.05], [4.43, 1.1, 20.05], [1.27, 4.37, 20.05], [5.03, 4.35, 0.65], [3.78, 6.55, 0.68], [-6.35, 6.55, 0.71], [-1.29, 2.19, 0.63], [-2.59, 4.32, 0.66], [-3.81, 6.52, 0.63], [1.21, 2.19, 0.67], [0.01, 4.34, 0.67], [-1.32, 6.59, 0.67], [3.74, 2.16, 0.64], [2.5, 4.38, 0.64], [1.2, 6.54, 0.62], [6.28, 2.14, 0.66], [6.26, 3.6, 2.68], [4.98, 5.78, 2.71], [-5.12, 5.79, 2.71], [-0.07, 1.42, 2.71], [-1.33, 3.61, 2.69], [-2.59, 5.79, 2.7], [2.46, 1.41, 2.69], [1.21, 3.6, 2.71], [-0.08, 5.79, 2.69], [4.98, 1.43, 2.71], [3.72, 3.61, 2.7], [2.45, 5.8, 2.68], [1.19, 7.98, 2.7], [-2.64, 2.85, 4.74], [-3.9, 5.05, 4.75], [1.16, 0.67, 4.75], [-0.11, 2.85, 4.74], [-1.37, 5.04, 4.75], [-2.64, 7.24, 4.75], [2.43, 2.86, 4.76], [1.16, 5.04, 4.74], [-0.1, 7.23, 4.73], [4.94, 2.86, 4.75], [3.68, 5.04, 4.76], [2.43, 7.23, 4.74], [7.48, 2.85, 4.74], [-1.41, 2.1, 6.79], [-2.67, 4.3, 6.78], [-3.95, 6.5, 6.81], [1.13, 2.12, 6.8], [-0.13, 4.28, 6.79], [-1.4, 6.49, 6.78], [3.64, 2.1, 6.82], [2.4, 4.3, 6.83], [1.13, 6.46, 6.76], [6.17, 2.1, 6.78], [4.91, 4.29, 6.81], [3.65, 6.49, 6.8], [-6.46, 6.48, 6.77], [-0.14, 1.34, 8.79], [-1.45, 3.54, 8.82], [-2.73, 5.79, 8.78], [2.33, 1.37, 8.94], [1.11, 3.56, 8.88], [-0.16, 5.71, 8.8], [4.88, 1.36, 8.85], [3.63, 3.54, 8.88], [2.35, 5.73, 8.9], [1.09, 7.87, 8.75], [6.16, 3.55, 8.85], [4.89, 5.73, 8.84], [-5.27, 5.74, 8.86], [1.08, 0.55, 11.09], [-0.16, 2.7, 10.8], [-1.54, 5.11, 10.73], [-2.7, 7.27, 11.02], [2.34, 2.84, 11.0], [1.0, 4.95, 11.12], [-0.23, 7.17, 10.79], [4.95, 2.8, 10.95], [3.6, 5.0, 10.91], [2.36, 7.12, 10.98], [7.5, 2.62, 10.71], [-2.76, 2.89, 11.0], [-4.0, 4.98, 10.79], [0.8, 6.83, 12.82], [3.76, 3.62, 12.84], [-3.74, 6.04, 12.83], [-0.91, 3.99, 12.6], [7.19, 3.79, 12.6]]}, "notes_on_the_results": {"doubts": ["For Zn in place of Cu, with one Cu vacancy, at the interface: the host can rebuild around it into a structure that is 0.20 eV lower in r²SCAN, at the relaxations' settings. That was set aside, so its forms here are only metastable, and a route through rebuilt ones might have a lower top.", "For Zn as an interstitial, or on a site beside an interstitial Cu atom, at the interface: the host can rebuild around it into a structure that is 0.59 eV lower in r²SCAN, at the relaxations' settings. That was set aside, so its forms here are only metastable, and a route through rebuilt ones might have a lower top."]}, "run_times": ["search for forms and paths on the learned potential PET-MAD, 20 runs (107 to 176 atoms): 2 to 2,328 s each on 8 vCPUs (AMD EPYC, Intel Xeon).", "search for forms and paths on the learned potential PET-MAD, 2 runs (174 to 176 atoms): 2,417 to 3,097 s each on 16 vCPUs (Intel Xeon).", "force constants on the learned potential PET-MAD, from which DFT's optimiser starts, 16 runs (174 to 176 atoms): 50 to 426 s each on 8 vCPUs (AMD EPYC, Intel Xeon).", "r²SCAN relaxations of forms, paths and saddles in the DFT code, 21 runs (174 to 176 atoms): 10 to 111 s each on one H100.", "r²SCAN single point, with a search for lower electronic states, in the DFT code, 26 runs (107 to 176 atoms): 38 to 71 s each on one H100.", "PBEsol stresses of the perfect crystal, for its lattice, in the DFT code (1 atoms): 4 s on 16 vCPUs (AMD EPYC).", "PBEsol single point, with a search for lower electronic states, in the DFT code, 14 runs (107 to 176 atoms): 27 to 39 s each on one H100.", "RPBE stresses of the perfect crystal, for its lattice, in the DFT code (1 atoms): 5 s on 16 vCPUs (AMD EPYC).", "RPBE single point, with a search for lower electronic states, in the DFT code, 14 runs (107 to 176 atoms): 25 to 44 s each on one H100.", "r²SCAN single point, with a search for lower electronic states, in the DFT code, 2 runs (108 to 175 atoms): 441 to 861 s each on 16 vCPUs (AMD EPYC).", "PBEsol single point, with a search for lower electronic states, in the DFT code, 2 runs (108 to 175 atoms): 281 to 433 s each on 16 vCPUs (AMD EPYC).", "RPBE single point, with a search for lower electronic states, in the DFT code, 2 runs (108 to 175 atoms): 298 to 489 s each on 16 vCPUs (AMD EPYC).", "r²SCAN relaxations of forms, paths and saddles in the DFT code, 11 runs (107 to 108 atoms): 171 to 501 s each on 8 vCPUs (AMD EPYC 9755)."]}